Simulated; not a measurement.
{"formula": "KVO3", "space_group": "Pbcm", "property": "relaxed structure and ground state", "method": {"name": "r²SCAN", "program": "dft", "in_general": "The crystal is relaxed with density functional theory in a plane-wave PAW code, using r²SCAN, a meta-GGA functional, with spin. DFT starts from a learned potential's guess (PET-MAD or PET-OMat) where that lies near the starting structure, and from the starting structure too where the guess goes far. A few collinear magnetic orders are tried wherever a moment survives, and the relaxation keeps the starting symmetry unless such an order lowers it. All this is at 0 K, for perfectly ordered crystals, without zero-point energy, spin–orbit coupling, a Hubbard U or long-range dispersion forces."}, "structure": {"cell": {"a": 5.189, "b": 10.683, "c": 5.653}, "sites": [["K", "4d", 0.0616, 0.1041, 0.25], ["V", "4d", 0.4761, 0.8396, 0.25], ["O", "4c", 0.4126, 0.25, 0], ["O", "4d", 0.1594, 0.851, 0.25], ["O", "4d", 0.3932, 0.4787, 0.25]], "relaxed_in": "r²SCAN", "starting_structure": "a measured one from the Crystallography Open Database", "before_relaxation": {"space_group": "Pbcm", "cell": {"a": 5.176, "b": 10.794, "c": 5.68}, "sites": [["K", "4d", 0.0643, 0.1046, 0.25], ["V", "4d", 0.4765, 0.8383, 0.25], ["O", "4c", 0.4112, 0.25, 0], ["O", "4d", 0.1602, 0.8514, 0.25], ["O", "4d", 0.3893, 0.4759, 0.25]]}}, "values": {"volume_Å3_per_atom": 15.67, "density_g_per_cm3": 2.93, "formation_energy_eV_per_atom": -2.542, "cohesive_energy_eV_per_atom": 5.35, "band_gap_eV": 3.42, "least_direct_gap_eV": 3.45, "magnetic_order": "none"}, "measured": ["Measured at an unlisted temperature: a = 5.176 Å, b = 10.794 Å and c = 5.680 Å (Hawthorne and Calvo, Journal of Solid State Chemistry 22, 157, 1977; COD 1527491). The relaxed volume is 1.2% smaller. In the measured cell, the relaxed fractional coordinates put every atom within 0.04 Å of its measured place."], "notes_on_the_results": {"notes": ["Relaxed KVO₃: space group Pbcm, 20 atoms in the primitive cell, 15.67 Å³ per atom, 2.93 g/cm³", "Neighbours: K has 10 O at 2.71 to 3.43 Å [2 more O at 3.97 Å]. V has 4 O (1 at 1.63, 1 at 1.65 and 2 at 1.80 Å) [VO₄ tetrahedron, uneven bonds, angles 103 to 111°]. O1 has 2 V at 1.80 Å (143° apart) and 2 K at 2.78 Å. O2 has 1 V at 1.65 Å and 4 K (1 at 2.75, 1 at 2.88 and 2 at 3.09 Å). O3 has 1 V at 1.63 Å and 4 K (1 at 2.71, 1 at 3.13 and 2 at 3.43 Å). The shortest V–V distance is 3.41 Å, K–V 3.48 Å and K–K 3.65 Å.", "Formation energy: −2.542 eV per atom, from bcc K (space group Im-3m), bcc V (space group Im-3m) and O₂ molecules.", "Magnetism: no moments survive from a start with parallel spins.", "Band gap (r²SCAN): 3.42 eV, indirect, from a point near k = (0.5, 0, 0.33) to the zone-boundary point k = (0.5, 0, 0). The least direct gap is 3.45 eV, at the zone-boundary point k = (0.5, 0, 0). Here k is in the reciprocal axes of the conventional cell."]}, "run_times": {"this_calculation": ["r²SCAN single point, 2 runs (20 atoms): 15 s (36 k-points, spin-polarised) and 18 s (144 k-points) on 4 vCPUs (AMD EPYC).", "r²SCAN relaxation (20 atoms, 36 k-points, 7 steps): 9 s on 16 vCPUs (Intel Xeon).", "r²SCAN single point with band energies (20 atoms, 36 k-points, bands at 73 k-points): 8 s on 16 vCPUs (AMD EPYC).", "r²SCAN single point with band energies (20 atoms, 36 k-points, bands at 11 k-points): 9 s on 4 vCPUs (AMD EPYC).", "Together these used 7.3 vCPU-minutes."]}}